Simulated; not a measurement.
{"formula": "V2WO8", "space_group": "Cm", "property": "point defect", "of": {"defect": "Ni on W's site"}, "method": {"name": "r²SCAN supercell at one k-point, searched from several starting structures in PBEsol, corrected for its size, and set against HSE06's band edges", "program": "VASP 6.6.1, with our DFT code for the band edges and the permittivity, and pydefect 0.10.1 for the correction", "known_error": "Twenty-nine levels of Ti to Cu, nearly all in tetrahedral semiconductors, were 0.2 eV from measured ones on average, but both in gaps of over 3.5 eV were 0.8 too high; formation energies were 0.5 eV off for Schottky and Frenkel pairs, nearly all in halides, and a like calculation of neutral oxygen vacancies was 0.8 eV off."}, "notes": ["Charges from +2 to −4 were calculated, in a supercell of 99 atoms whose images lie 11.0 Å apart. There, at one mean-value k-point, away from Γ, VASP relaxed 37 defect structures with PBEsol, and then, with r²SCAN, the best at each charge that the defect held. A relaxation stops, often at its first step in the second functional, once it is predicted to gain under 4 meV more in the first or 8 meV in the second, and that gain is counted. One that runs out of steps may have up to 50 meV left. The size correction (after Kumagai and Oba) uses a static permittivity of 6 to 127 by axis.", "Only the nearest neighbours are listed, so longer bonds may be left out.", "The remaining notes are on the crystal's structure and ground state.", "The gap in r²SCAN is typically 20 to 30% too narrow, by our tests."], "caution": "Some of these results are doubtful; see the notes after them.", "structure": {"cell": {"a": 18.967, "b": 3.665, "c": 4.107, "beta": 90.12}, "sites": [["V", "2a", 0, 0, 0], ["V", "2a", 0.3792, 0, 0.2066], ["W", "2a", 0.1899, 0, 0.0252], ["O", "2a", 0.0007, 0, 0.6158], ["O", "2a", 0.0908, 0, 0.0978], ["O", "2a", 0.1898, 0, 0.6052], ["O", "2a", 0.2884, 0, 0.1023], ["O", "2a", 0.3777, 0, 0.5907], ["O", "2a", 0.4806, 0, 0.0955], ["O", "2a", 0.6894, 0, 0.1147], ["O", "2a", 0.8981, 0, 0.112]], "relaxed_in": "r²SCAN", "starting_structure": "a calculated one from the Alexandria database"}, "values": {"stable_charges": null, "transition_levels": null}, "ground_state": {"method": "r²SCAN", "program": "our DFT code", "energy_above_hull_meV_per_atom": 25, "magnetic_order": "none"}, "notes_on_the_results": {"notes": ["The band edges are HSE06's, by our DFT code, 2.7 eV apart. Aligned by the mean electrostatic potential, HSE06's valence-band top lies 0.68 eV below r²SCAN's, and its conduction-band bottom 0.43 eV above r²SCAN's, whose gap is 1.55 eV with the supercell's settings. These values leave out spin–orbit coupling, which hardly changes the ground state's gap. Unless it is said below, a deep level stays put while those edges move, so its depth changes by that edge's shift.", "The defect's levels aren't settled, since at a charge of −4 a run didn't finish or didn't settle.", "The study goes on without counting those runs of the defect, so none of the numbers below is settled. That leaves no calculated state at a charge of −4, though one there may be stable. It may lie far lower, so any formation energy below may be far too high, and any charge beyond those that were calculated is a guess. As the Fermi level rises through the gap, the defect's charge goes from +1 to 0, then −3. (+1/0) lies 0.89 eV above the valence-band top and 1.78 eV below the conduction-band bottom. (0/−3) lies 1.65 eV above the valence-band top and 1.01 eV below the conduction-band bottom. It takes more than one electron at once (negative U), and there the charge −1 lies 0.20 eV higher and −2 lies 0.09 eV higher.", "At a charge of −3, with one unpaired electron and 76% of the atoms' spin on one Ni, it has 5 O at 1.82 to 1.98 Å, where W had 5 O at 1.73 to 1.90 Å. At a charge of 0, with two unpaired electrons and 72% of the atoms' spin on one Ni and one O, it has 5 O at 1.77 to 1.96 Å, where W had 5 O at 1.73 to 1.90 Å (of which 1 O is now 2.24 Å away), and lies 0.5 Å off the site, and one O atom has moved 1.2 Å off its site, and two O have formed a bond of 1.31 Å. At a charge of +1, with three unpaired electrons and 63% of the atoms' spin on one Ni and two O, it has 5 O at 1.77 to 1.95 Å, where W had 5 O at 1.73 to 1.90 Å (of which 1 O is now 2.26 Å away), and lies 0.5 Å off the site, and one O atom has moved 1.2 Å off its site, and two O have formed a bond of 1.28 Å.", "Formation energy, not settled: 4.63 eV with the Fermi level in mid-gap (3.75 eV at the valence-band top and 1.59 eV at the conduction-band bottom), under the conditions of growth that favour the defect most, with chemical potentials, counted from the elements at 0 K, of −1.75 eV for Ni and −5.95 eV for W, in equilibrium with O₂ gas at 1000 K and 1 bar, solid V₂O₅ from our own calculations, solid WO₃ from the Materials Project and solid NiV₂O₆ from the Materials Project. These energies put the crystal 25 meV per atom above its competing phases of other formulas, which is within the functional's error, so it is taken as level with them, which narrows the chemical potentials' range or fixes them.", "At a charge of −3 the defect can capture a hole from the valence-band top, which frees 1.57 eV. Its luminescence isn't settled, since its levels aren't, so these numbers are only for information. The atoms then move, by 5.0 amu^½ Å in mass-weighted distance, and give 0.81 eV to phonons, so the emission peaks at 0.75 eV. Of that relaxation, 0.11 eV is the correction for the cell's size, mostly for the ions' polarisation beyond it. The motion and its forces are only those within the cell. By the forces that set off that motion, the phonons' mean energy is 37 meV, and so the Huang–Rhys factor is 22. That makes the band 0.41 eV wide at half its height in the cold, and 0.52 eV at 300 K. The two states' parabolas cross 0.17 eV up, which is the classical barrier to capture without light. Any error in HSE06's gap passes into these energies. This capture is at the level (−2/−3), 1.57 eV above the valence-band top and 1.10 eV below the conduction-band bottom. That isn't among the levels above, since the state at a charge of −2 misses being stable by 0.09 eV where it comes nearest. In that state, with two unpaired electrons and 89% of the atoms' spin on one Ni and one O, it has 5 O at 1.83 to 1.95 Å, where W had 5 O at 1.73 to 1.90 Å.", "At a charge of −1 at least one starting structure didn't settle, or rearranged the whole cell, and is left out. Where Ni has a partly filled d or f shell, its levels are less sure, since r²SCAN misplaces such a shell. The spin isn't settled, since with one unpaired electron the charge of +1 lies only about 0.06 eV higher than with three."]}, "run_times": {"this_property": ["Our DFT code, r²SCAN single point (11 atoms, 60 k-points): 7 s on 4 vCPUs (AMD EPYC).", "Our DFT code, HSE06 single point with band energies (11 atoms, 64 k-points, bands at 5 k-points): 89 s on 16 vCPUs (AMD EPYC).", "Our DFT code, r²SCAN single point with band energies (11 atoms, 189 k-points, bands at 4 k-points): 16 s on 4 vCPUs (AMD EPYC).", "Our DFT code, r²SCAN DFPT Γ-point phonons, permittivity and Born charges with their ground state (11 atoms, 100 k-points, further k-points of its own for the field's response): 35 s on 16 vCPUs (AMD EPYC).", "Our DFT code, r²SCAN DFPT Γ-point phonons with their ground state (11 atoms, 432 k-points): 59 s on 16 vCPUs (AMD EPYC).", "pydefect, finite-size charge corrections, 41 runs: 2 to 6 s each on 4 vCPUs, summing to 1.9 min.", "Its runs, timed or not, include those on the perfect crystal, and any on an element, but not those behind its hull of competing phases."]}}